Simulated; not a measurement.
{"formula": "FeCo2Pt3", "space_group": "Cmmm", "property": "Bader charges", "method": {"name": "r²SCAN, with Bader's analysis of the density", "program": "our DFT code", "known_error": "In our tests on over 100 crystals, our DFT code's and VASP's mean charges of an element differed by 0.01 e in the median, and by about 0.3 e at most, in perchlorates, where our DFT code's match a calculation with all the electrons."}, "notes": ["Sites are numbered by element in the order of the structure's list, and are given only where an element's atoms differ by 0.05 e or more.", "A Bader charge is not an oxidation state: in a salt it's usually smaller, and in an alloy it also counts how the atoms share the space.", "Our own script averages the atoms' charges, and gives any maximum of the density on a bond between two like atoms of a non-metal or metalloid to those atoms.", "Electrons between the atoms, as in an electride, count as an atom's unless the density has a maximum there.", "The values leave out spin–orbit coupling.", "The remaining notes are on the crystal's structure and ground state.", "r²SCAN puts the magnetic metals Cr, Fe and Co too low in energy beside many of their compounds, so one that has been made can seem unstable, most of all where that element is among its competing phases.", "r²SCAN can give a metal moments that are too large, or that the real one lacks, and can choose the wrong order."], "values": {"mean_charges_e": {"Fe": 0.87, "Co": 0.55, "Pt": -0.66}, "charges_of_unlike_sites_e": {"Co1": 0.47, "Co2": 0.59, "Co3": 0.57}, "mean_basin_volumes_Å3": {"Fe": 9.7, "Co": 10.2, "Pt": 17.2}}, "structure": {"cell": {"a": 3.864, "b": 11.386, "c": 7.427}, "sites": [["Fe", "4i", 0, 0.3445, 0], ["Co", "2a", 0, 0, 0], ["Co", "2d", 0, 0, 0.5], ["Co", "4j", 0, 0.3264, 0.5], ["Pt", "4l", 0, 0.5, 0.26], ["Pt", "8n", 0, 0.1669, 0.2446]], "relaxed_in": "r²SCAN", "starting_structure": "a calculated one from the Alexandria database"}, "ground_state": {"method": "r²SCAN", "program": "our DFT code", "energy_above_hull_meV_per_atom": 20, "magnetic_order": "ferromagnetic"}, "run_times": {"this_property": ["Our DFT code, r²SCAN single point with Bader charges (12 atoms, 540 k-points, spin-polarised): 3.9 min on 16 vCPUs (Intel Xeon)."]}}